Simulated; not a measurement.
{"formula": "La2IrAuZn4", "space_group": "Amm2", "property": "Mössbauer parameters", "of": {"nucleus": "197Au"}, "method": {"name": "r²SCAN", "program": "dft", "known_error": "Those of linear gold(I) were 11 to 38% too small, and those of square-planar gold(III) up to 1.9 mm/s off, most of all where the measured one is near zero."}, "notes": ["Spin–orbit coupling is left out, which can move the gradients at and beside Ir and Au. In our tests it moved some heavy elements' by next to nothing, and Bi's in Bi₂Se₃ by over half.", "The line was fitted to shifts from −1.47 to +2.45 mm/s, so one outside that range may be further off."], "structure": {"cell": {"a": 7.248, "b": 4.417, "c": 10.046}, "sites": [["La", "2a", 0, 0, 0], ["La", "2b", 0.5, 0, 0.1491], ["Ir", "2a", 0, 0, 0.2774], ["Au", "2b", 0.5, 0, 0.8585], ["Zn", "4c", 0.185, 0, 0.7106], ["Zn", "4c", 0.3012, 0, 0.4295]], "relaxed_in": "r²SCAN", "starting_structure": "a calculated one from the Open Quantum Materials Database"}, "values": {"sites": {"Au": {"isomer_shift_mm_per_s": null, "quadrupole_splitting_mm_per_s": 3.07, "Vzz_1e21_V_per_m2": 29.0, "asymmetry": 0.04, "Vzz_axis": "along c (towards a neighbouring La)"}}}, "ground_state": {"method": "r²SCAN", "program": "dft", "energy_above_hull_meV_per_atom": 35, "magnetic_order": "none"}, "notes_on_the_results": {"notes": ["The parameters are for atoms at rest. Velocities are for the γ ray of 77.3 keV. The splitting has the sign of eQVzz, for the ground level's tabulated quadrupole moment Q of +547 mb (Stone, IAEA, INDC(NDS)-0833, 2021).", "At Au the isomer shift comes out as +6.01 mm/s.", "By Löwdin's projections in the DFT code, Au's d orbitals hold 9.64 electrons, and dxy + dx²−y² − (dxz + dyz)/2 − dz² is +0.05, with z along the axis of Vzz. These counts move charge from anions to cations, so they compare only between sites with like neighbours, and to about 0.03 electron. A positive imbalance makes Vzz more positive, but uneven p orbitals, which aren't counted, often outweigh it.", "The isomer shift is against a source in Pt, from the density at the nucleus by a straight line that is fitted to the measured shifts of 12 sites. It misses those by nearly a fifth of their range, so the shift isn't given as a value."]}, "run_times": {"this_property": ["r²SCAN single point with electric field gradients (8 atoms, 2,700 k-points): 3.1 min on 4 vCPUs (Intel Xeon).", "r²SCAN single point with electric field gradients on a coarser k-mesh as a check (8 atoms, 1,344 k-points): 58 s on 4 vCPUs (Intel Xeon).", "r²SCAN single point (8 atoms, 576 k-points): 56 s on 4 vCPUs (AMD EPYC).", "Together these used 20 vCPU-minutes."]}}